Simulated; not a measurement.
{"formula": "RbBF4", "space_group": "Pnma", "property": "vacancy", "of": {"defect": "Rb vacancy", "charge": 0}, "method": {"name": "r²SCAN supercell, relaxed in a fixed cell", "program": "our DFT code", "known_error": "In 25 pure metals the vacancy's energy was 0.3 eV from the measured one on average and up to 1.1 eV off, and five vacancies other than O's in compounds with a gap were 0.2 to 1.1 eV too low; no alloy or metallic compound was checked, and of magnetic compounds only two oxides, whose O vacancies were 0.3 and 0.9 eV too high."}, "notes": ["It is in a supercell of 96 atoms that repeats every 11.6 Å.", "In the compound the chemical potential of Rb is at most its element's, and wherever it is lower, the vacancy costs less by as much.", "Only the neutral defect was calculated, though in a crystal with a gap a charged one may cost less.", "The remaining notes are on the crystal's structure and ground state.", "The gap of a halide in r²SCAN is typically 25 to 35% too narrow, by our tests."], "caution": "Some of these results are doubtful; see the notes after them.", "values": {"formation_energy_with_its_atom_put_in_its_element_eV": 8.44, "the_same_with_no_atom_moved_eV": 8.54, "element_as": "bcc Rb (space group Im-3m)", "change_of_net_moment_muB": 1.0}, "structure": {"cell": {"a": 9.089, "b": 5.514, "c": 7.246}, "sites": [["Rb", "4c", 0.1858, 0.25, 0.1601], ["B", "4c", 0.0617, 0.25, 0.6934], ["F", "4c", 0.173, 0.25, 0.5599], ["F", "4c", 0.4228, 0.25, 0.8882], ["F", "8d", 0.0772, 0.0428, 0.8057]], "relaxed_in": "r²SCAN", "starting_structure": "a calculated one from the Materials Project"}, "ground_state": {"method": "r²SCAN", "program": "our DFT code", "energy_above_hull_meV_per_atom": 0, "magnetic_order": "none"}, "notes_on_the_results": {"notes": ["Relaxing moves the nearest atoms: 12 F by between 0.04 Å inwards and 0.19 Å outwards.", "The crystal's gap in r²SCAN is 8.95 eV, and the vacancy leaves 1.0 empty states about 0.1 eV above the valence band.", "Many real oxides, nitrides and halides trap a hole on one or two anions beside a cation's vacancy, and a functional without exact exchange tends to spread it. So such a vacancy's empty levels may lie much deeper in the gap, and nothing here shows that it is a shallow acceptor.", "One Rb lies 7.3 Å away, about as far as the supercell reaches, yet its bond to one F, which is 4.5 Å from the defect, goes from 3.36 to 3.26 Å. So the distortion may be that of the defect and its copies together, and a lone one's may differ. A learned potential (PET-OMat) gave DFT its first guess, and found no other low minimum by pushing the atoms around this vacancy.", "The remaining notes are on the crystal's structure and ground state.", "Only estimates put some other structures of this formula higher, so one may still be lower. They rest partly on a stored DFT result in ABINIT's r²SCAN, shifted by a fit to the scale of our DFT code's r²SCAN, and partly on a structure that a learned potential relaxed, and DFT didn't."]}, "run_times": {"this_property": ["The learned potential PET-OMat, relaxations of a supercell with a vacancy (95 atoms, 1 defect position): 5.3 min on 16 vCPUs (AMD EPYC).", "Our DFT code, r²SCAN relaxation in a fixed cell, 3 runs (4 k-points): from 36 s (95 atoms, 5 steps) to 75 s (95 atoms, spin-polarised, 4 steps) on 16 vCPUs (Intel Xeon), summing to 2.6 min.", "Our DFT code, r²SCAN single point, 4 runs (95 atoms, spin-polarised): from 37 s (4 k-points) to 2.9 min (16 k-points) on 16 vCPUs (Intel Xeon), summing to 5.7 min.", "Our DFT code, r²SCAN single point, 2 runs (24 atoms): 9 s (16 k-points) and 17 s (64 k-points) on 4 vCPUs (Intel Xeon).", "Together these used 3.7 vCPU-hours.", "Its runs, timed or not, include those on the perfect crystal, but not any shared ones behind its element's energy."]}}